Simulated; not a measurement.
{"formula": "K2LiAgSe2", "space_group": "Ibam", "property": "band gap", "method": {"name": "HSE06, without phonons or spin–orbit coupling, but for the values that name the coupling", "program": "dft", "known_error": "In our tests on 80 compounds of Cu or Ag, HSE06 missed the measured gap by 0.35 eV on average, and was usually too narrow."}, "values": {"band_gap_eV": 2.33, "gap_type": "direct", "valence_top_at": "Γ", "conduction_bottom_at": "Γ", "least_direct_gap_eV": 2.33, "band_gap_with_spin_orbit_eV": 2.29}, "structure": {"cell": {"a": 6.337, "b": 14.866, "c": 6.301}, "sites": [["K", "8j", 0.2381, 0.3292, 0], ["Li", "4a", 0, 0, 0.25], ["Ag", "4b", 0.5, 0, 0.25], ["Se", "8j", 0.2337, 0.1032, 0]], "relaxed_in": "r²SCAN+rVV10", "starting_structure": "a calculated one from the Alexandria database"}, "ground_state": {"method": "r²SCAN+rVV10", "program": "dft", "energy_above_hull_meV_per_atom": 5, "band_gap_eV": 1.83, "magnetic_order": "none"}, "notes_on_the_results": {"notes": ["The gap with spin–orbit coupling is HSE06's, less the 0.04 eV that the coupling takes from the gap in r²SCAN on this structure."]}, "run_times": {"this_property": ["HSE06 single point with band energies (12 atoms, 32 k-points, bands at 2 k-points): 11 s on 16 vCPUs (AMD EPYC).", "r²SCAN single point, 2 runs (12 atoms): 5 s (32 k-points) and 9 s (147 k-points) on 4 vCPUs (AMD EPYC).", "r²SCAN single point with band energies, 2 runs (12 atoms, 32 k-points): 6 s (bands at 4 k-points) and 13 s (bands at 60 k-points) on 4 vCPUs (AMD EPYC).", "r²SCAN+SOC single point with band energies (12 atoms, 32 k-points, with a search for the band edges over many further k-points): 18 s on 16 vCPUs (Intel Xeon).", "Together these used 9.9 vCPU-minutes.", "Of these, the runs added for a study of the band edges with spin–orbit coupling (methods run: r²SCAN, r²SCAN+SOC) used 7.0 vCPU-minutes.", "A calculation may also rest on runs that weren't added for it."]}}